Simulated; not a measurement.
{"molecule": "PdF(hfac)", "what": "The cross section and rate for the ionisation of fluoro(hexafluoroacetylacetonato)palladium by electrons, with its polarisability, in the gas", "formula": "C5HF7O2Pd", "ligands": {"hfac": "hexafluoroacetylacetonato"}, "about": "Each species is calculated as one molecule in vacuum, in its lowest form found. Molecules are chosen to fill series, and some have never been made.", "series": ["The ions of Pd(hfac)X, in the gas", "The ions of PdFX, in the gas", "The ions of PdF₂₋ₙ(hfac)ₙ, in the gas"], "method": {"structure": "The lowest form found of the neutral, a singlet, from starts that the learned potential OrbMol-v2 proposed. It was relaxed in ωB97X-D3(BJ), in PySCF.", "cross_section": "The binary-encounter-Bethe (BEB) model of Kim and Rudd (Phys. Rev. A 50, 3954), a formula with no fitted constant, on the binding and kinetic energies of Hartree–Fock orbitals from PySCF 2.15.1. Those are in def2-TZVP. The level with the largest share (93%) of the orbital that ωB97X-D3(BJ)'s ion lacks is moved to ωB97M-V's vertical ionisation energy, as is any that lies above that, and the others keep Hartree–Fock's energies, which are often too deep. The rates depend strongly on those levels, so they're rougher than the peak. It's the total over all the ions that a collision gives, but leaves out excitation followed by autoionisation. Orbitals of like energies are listed together. Atoms beyond Ne have that basis uncontracted, and SBKJC core potentials, after Huo and Kim (Chem. Phys. Lett. 319, 576). Ionisation from those cores is left out.", "on_G₀W₀'s_levels": "The same sum, on ωB97X-D3(BJ)'s orbitals in that basis, with their binding energies from PySCF's G₀W₀ (density-fitted, by analytic continuation), and with no level moved. Each estimates a band of the photoelectron spectrum, without spin–orbit coupling, though beyond about 20 eV a real band often breaks up into satellites. Levels that DFT puts deeper than 40 eV only keep DFT's energies, and are marked so. A level's make-up is Löwdin's, in the free atoms' orbitals.", "dipole_and_polarisability": "ωB97M-V without its VV10 term, in PySCF, with all electrons in x2c-TZVPPall and diffuse functions. The polarisability is the electronic part alone, from the dipole in small static fields."}, "checks_against_measurements": ["On 1 measured peak cross section of a transition metal's compound, BEB on Hartree–Fock's levels is off by 0.30 Å² (2.0%), but that is too few to judge. BEB on G₀W₀'s levels is off by 9.7%.", "The rates, and the cross sections away from the peak, aren't checked.", "On 23 measured first photoelectron bands of transition metals' compounds (mostly closed shells), G₀W₀ is off by a mean of 0.25 eV (2.6%) and at most 0.7 eV, which passes the limit of 5% that was set beforehand. Their deeper levels aren't checked.", "On 16 measured polarisabilities (of hydrides, halides, three metallocenes and OsO4), ωB97M-V is off by a mean of 0.31 Å³ (3.6%), which passes the limit of 6% that was set beforehand, as do its trends. It had no case like this one, so this counts as unchecked."], "doubts": ["Some of these results are doubtful; see the notes after them."], "vertical_ionisation_energy_eV": {"ωB97M-V": 10.25, "PBE0-D3(BJ)": 10.0, "r²SCAN-D4": 9.57, "B2GP-PLYP-D3(BJ)": 10.49}, "Hartree–Fock_orbitals_[binding_eV,kinetic_eV,electrons]": [[11.1, 43.7, 2, "moved to the ionisation energy"], [13.2, 76.9, 2], [14.0, 86.3, 4], [14.6, 79.4, 4], [15.3, 72.5, 2], [16.0, 76.0, 2], [16.4, 71.7, 2], [17.1, 75.2, 2], [17.3, 62.3, 2], [17.9, 65.8, 6], [18.5, 94.5, 4], [19.0, 88.7, 8], [19.4, 63.8, 2], [20.0, 82.3, 6], [20.3, 82.8, 2], [20.8, 64.4, 2], [22.0, 63.1, 4], [23.3, 74.7, 8], [24.4, 61.1, 2], [25.5, 69.2, 2], [27.7, 68.6, 2], [29.0, 63.3, 2], [30.9, 49.7, 2], [39.8, 98.4, 2], [39.9, 74.9, 4], [45.3, 105.0, 8], [47.9, 91.1, 4], [72.3, 70.8, 6], [111.8, 44.9, 2], [309.4, 436.0, 6], [314.2, 436.5, 4], [561.5, 794.4, 4], [716.9, 1013.4, 14]], "BEB_cross_section_Å²": {"12 eV": 0.182, "15 eV": 0.643, "20 eV": 2.56, "30 eV": 8.21, "50 eV": 15.1, "70 eV": 18.0, "100 eV": 19.5, "200 eV": 18.0, "500 eV": 11.9, "1000 eV": 7.61}, "its_peak": {"eV": 114, "Å²": 19.6}, "BEB_rate_coefficient_for_Maxwellian_electrons_m³_per_s": {"kT = 2 eV": {"value": 1.2e-16, "with_the_methods'_highest_and_lowest_ionisation_energies": [1.1e-16, 1.6e-16]}, "kT = 3 eV": {"value": 1.2e-15, "with_the_methods'_highest_and_lowest_ionisation_energies": [1.2e-15, 1.4e-15]}, "kT = 5 eV": {"value": 1.1e-14, "with_the_methods'_highest_and_lowest_ionisation_energies": [1.1e-14, 1.2e-14]}, "kT = 10 eV": {"value": 8e-14, "with_the_methods'_highest_and_lowest_ionisation_energies": [8e-14, 8.3e-14]}}, "on_G₀W₀'s_levels": {"G₀W₀_levels_[binding_eV,kinetic_eV,electrons,make-up]": [[10.3, 65.9, 2, "35% C 2p, 31% O 2p"], [10.9, 83.3, 2, "56% Pd 4d, 20% F 2p"], [11.3, 77.1, 2, "39% Pd 4d, 33% F 2p"], [11.4, 87.5, 2, "50% Pd 4d, 35% F 2p"], [11.9, 78.7, 2, "81% Pd 4d"], [12.4, 74.8, 2, "36% O 2p, 27% F 2p"], [13.1, 74.2, 2, "40% O 2p, 28% F 2p"], [13.9, 77.7, 4, "52% F 2p, 33% Pd 4d"], [14.7, 79.7, 2, "61% F 2p, 22% Pd 4d"], [15.5, 77.1, 6, "54% F 2p, 22% O 2p"], [15.9, 95.1, 4, "96% F 2p"], [16.0, 85.9, 2, "79% F 2p"], [16.5, 84.9, 4, "80% F 2p"], [16.6, 74.5, 4, "62% F 2p"], [17.3, 65.1, 4, "52% F 2p"], [17.4, 81.6, 6, "89% F 2p"], [18.4, 60.9, 2, "37% O 2p, 34% C 2p"], [19.2, 63.7, 2, "33% F 2p, 31% C 2p"], [19.3, 58.8, 2, "40% O 2p"], [21.0, 75.6, 8, "70% F 2p"], [21.7, 62.0, 2, "43% F 2p, 36% C 2p"], [22.7, 73.0, 2, "48% F 2p, 21% C 2p"], [24.4, 69.9, 2, "33% F 2p, 23% C 2p"], [25.3, 63.8, 2, "31% C 2p, 26% C 2s"], [26.3, 50.8, 2, "48% C 2s, 30% C 2p"], [33.7, 72.6, 4, "57% O 2s"], [34.1, 106.6, 2, "93% F 2s"], [38.8, 105.3, 8, "81% F 2s"], [40.4, 89.3, 4, "67% F 2s, 21% C 2s", "DFT's"], [62.5, 71.0, 4, "100% Pd 4p", "DFT's"], [63.3, 71.0, 2, "99% Pd 4p", "DFT's"], [98.1, 45.5, 2, "99% Pd 4s", "DFT's"], [283.0, 435.4, 6, "99% C 1s", "DFT's"], [287.5, 435.9, 4, "100% C 1s", "DFT's"], [525.3, 793.8, 4, "100% O 1s", "DFT's"], [675.1, 1012.8, 14, "100% F 1s", "DFT's"]], "BEB_cross_section_Å²": {"12 eV": 0.259, "15 eV": 1.41, "20 eV": 4.85, "30 eV": 12.0, "50 eV": 19.8, "70 eV": 23.0, "100 eV": 24.3, "200 eV": 21.9, "500 eV": 14.2, "1000 eV": 9.02}, "its_peak": {"eV": 106, "Å²": 24.3}, "BEB_rate_coefficient_for_Maxwellian_electrons_m³_per_s": {"kT = 2 eV": 2.2e-16, "kT = 3 eV": 2.2e-15, "kT = 5 eV": 1.8e-14, "kT = 10 eV": 1.2e-13}, "agreement": "Its first level, at 10.31 eV, is within 1% of ωB97M-V's vertical ionisation energy without its spin–orbit shift. Its peak is 24% above that on Hartree–Fock's levels, and its rate at kT = 3 eV is 84% above theirs."}, "in_ωB97M-V": {"dipole_moment_D": 3.24, "mean_polarisability_Å³": 15.8}, "atoms_in_ωB97X-D3(BJ)_Å": "Pd 0.000 0.000 0.000; F -1.088 0.201 1.506; F 1.343 4.553 -2.273; C 0.671 4.010 -1.247; F 1.189 4.487 -0.110; F -0.606 4.396 -1.333; C 0.754 2.463 -1.250; O 0.104 1.960 -0.295; C 1.499 1.825 -2.250; C 1.630 0.435 -2.324; C 2.468 -0.187 -3.463; F 1.695 -0.987 -4.209; F 3.463 -0.920 -2.946; F 3.005 0.742 -4.265; O 1.135 -0.437 -1.559; H 1.996 2.436 -2.999", "notes_on_the_results": {"doubts": ["In the reference determinant of B2GP-PLYP-D3(BJ), PdF(hfac)⁺ at the neutral's structure is a mixture of spins (⟨S²⟩ is 0.96, against 0.75 for a pure doublet), which makes B2GP-PLYP-D3(BJ) less sure."]}, "run_times": ["ωB97X-D3(BJ) relaxations of a neutral species, with its vibrations, and its single points in four functionals and with spin–orbit coupling, and its ions at that structure, its Hartree–Fock orbitals and its dipole in small fields, in PySCF (16 atoms): 2,128 s on 16 vCPUs (Intel Xeon).", "ωB97X-D3(BJ) single points of a neutral and its cation, with the neutral's Hartree–Fock orbitals and G0W0 levels, in PySCF (16 atoms): 514 s on 16 vCPUs (AMD EPYC)."]}